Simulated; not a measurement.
{"material": "ZrO2 with Ga on 3.12% of the cation sites, Sc on 3.12% of the cation sites and compensating vacancies on 1.56% of the O sites, stress-free", "series": ["ZrO2 with 1 X on cation sites, 1 Sc on cation sites and 1 anion vacancy, in a cell of 32 formula units, stress-free: the element X changes", "Fluorite oxides with 1 Ga on cation sites, 1 Sc on cation sites and 1 anion vacancy, in a cell of 32 formula units, stress-free: the host changes", "ZrO2 with n Ga on cation sites, n Sc on cation sites and n anion vacancies, in a cell of 32 formula units, stress-free: the number n changes"], "method": "Plane-wave PAW DFT in our DFT code, with static nuclei, in a neutral periodic cell of 32 formula units, Zr30GaScO63. Structures were searched with the learned potential PET-MAD, which also proposed the steps, and relaxed on r²SCAN+rVV10's forces at the k-point (¼, ¼, ¼). Values in r²SCAN, PBEsol and LDA are each relaxed again in that functional, on its own lattice, and HSE06's are single points on the r²SCAN+rVV10 structures. Energies, gaps and charges are taken on four k-points that include Γ, after a search for lower electronic states, which also tries spin in the main method, and in the others if the gap is narrow. A gap is between the last filled and the first empty level there, a defect's included. The smooth cutoff is centred at 570 eV, or 510 eV in HSE06. The cell's edges are free and its angles held, but for the monoclinic phase's own. The polar phase's long axis is a, its polar and spacer layers alternate along b, and its polar axis is c. Space groups are those of the pure oxides. Each phase was tested for a plateau by relaxing its atoms further, towards 0.001 eV/Å, and then its cell if they moved, and any fall of over 0.5 meV per formula unit was kept. The cations are in one fixed quasi-random arrangement. Coordinations are Hoppe's effective ones, with their weighted bond lengths. PET-MAD tried each compensating vacancy or guest anion on each site in turn, separately in each stress-free phase. The search for the tetragonal phase leans against forms in which Hf and Zr lose their eighth bond, and of two searches for a sevenfold phase, one that keeps it whole is preferred to one that half collapses. Two cells' levels are lined up by the mean electrostatic potential at their O atoms. There is no vibrational, surface or interface energy.", "known_errors": ["The checks against measurements give mean differences, for r²SCAN+rVV10 unless another method is named. Our marks were set beforehand. A value's is in brackets, and changes between compositions or stresses have to be within 50% of their size, with 80% going the right way.", "The polar phase's lattice constants, against measured ones of HfO2 with Ce, Y or Zr and of ZrO2: 0.6% off on 16 values (mark 1%). This met our marks.", "The HSE06 gap, against a film of Hf0.5Zr0.5O2: 6% too high on 1 value (mark 10%). This met our marks.", "The tetragonal phase's energy over the monoclinic's at 0 K, against the heats of that change in hot HfO2 and ZrO2: 28% too high on 2 values (mark 30%); the change is 98% off. This missed our marks.", "Whether the dopants with which one lab found a high remanent polarisation (Y, La, Sr, Ba, Nd, Sm and Er) favour polar over monoclinic HfO2, at 6.25%, more than those with a low one (Al, Ga, In, Mg, Co and Ni): 42 of 42 pairs go the right way. This met our marks. The order within either group wasn't tested.", "Which way HfO2's phases move with more Y, Sr, Ba, Mg or Ce, against experiment: 5 of 6 go the right way. This met our marks. The wrong one is Mg's.", "Other dopants weren't checked, nor the effects of vacancies or strain.", "VASP's r²SCAN+rVV10 differs by 6% on 23 energies (of 36 meV per formula unit on average).", "In undoped crystals, on 33 energies (of 47 meV per formula unit on average), the differences from the RPA are 6% for r²SCAN+rVV10, 33% for r²SCAN, 13% for PBEsol, 35% for LDA and 50% for HSE06.", "A doped cell's stress-free phases are searched twice, the second time harder. So a lower form may remain.", "Another quasi-random arrangement of the dopants changed 84 energies between phases by 24% on average, and 28 meV per formula unit at most."], "energy_over_the_polar_phase_meV_per_formula_unit": {"monoclinic (P2₁/c)": {"r²SCAN+rVV10": -31.5, "r²SCAN": -46.5, "PBEsol": -49.1, "LDA": -35.6, "HSE06": -58.5, "methods_agree_on_the_sign": "yes"}, "antipolar orthorhombic (Pbca)": {"r²SCAN+rVV10": -7.4, "r²SCAN": -3.6, "PBEsol": -5.5, "LDA": -6.8, "HSE06": -1.0, "methods_agree_on_the_sign": "too close to tell"}, "tetragonal (P4₂/nmc)": {"r²SCAN+rVV10": 2.0, "r²SCAN": 7.3, "PBEsol": 2.5, "LDA": -15.4, "HSE06": 8.7, "methods_agree_on_the_sign": "no"}}, "lowest_of_these": {"r²SCAN+rVV10": "monoclinic", "r²SCAN": "monoclinic", "PBEsol": "monoclinic", "LDA": "monoclinic", "HSE06": "monoclinic"}, "r²SCAN+rVV10_over_the_polar_phase_in_two_other_quasi_random_arrangements_searched_once_meV_per_formula_unit": [{"monoclinic": -38.4, "antipolar": -17.1, "tetragonal": -2.6}, {"monoclinic": -31.6, "antipolar": -6.7, "tetragonal": 2.1}], "changes": {"from": "ZrO2, stress-free", "the monoclinic (P2₁/c) phase's energy over the polar phase's, in meV per formula unit": {"r²SCAN+rVV10": 2.7, "r²SCAN": 3.9, "PBEsol": 3.6, "LDA": 3.9, "HSE06": 4.2, "methods_agree_on_the_sign": "yes"}, "the antipolar orthorhombic (Pbca) phase's energy over the polar phase's, in meV per formula unit": {"r²SCAN+rVV10": 6.4, "r²SCAN": 6.4, "PBEsol": 5.7, "LDA": 6.4, "HSE06": 6.4, "methods_agree_on_the_sign": "yes"}, "the tetragonal (P4₂/nmc) phase's energy over the polar phase's, in meV per formula unit": {"r²SCAN+rVV10": -24.8, "r²SCAN": -23.1, "PBEsol": -23.5, "LDA": -25.5, "HSE06": -23.0, "methods_agree_on_the_sign": "yes"}, "the polar phase's gap, in eV": {"r²SCAN+rVV10": -0.44, "r²SCAN": -0.41, "PBEsol": -0.35, "LDA": -0.37, "HSE06": -0.45, "methods_agree_on_the_sign": "yes"}, "the polar phase's last filled and first empty levels, in eV": {"HSE06": [0.03, -0.42]}}, "phases": {"polar orthorhombic (Pca2₁)": {"search": "PET-MAD relaxed 91 starts, of which 91 kept this phase, and r²SCAN+rVV10 refined 13.", "r²SCAN+rVV10": {"a_b_c_A": [5.257, 5.055, 5.084], "volume_per_cation_site_A3": 33.78, "by_element": {"Ga": {"coordination": 4.3, "bond_A": 1.93, "bader_charge_e": 1.99}, "Zr": {"coordination": 6.6, "bond_A": 2.142, "bader_charge_e": 2.69}, "Sc": {"coordination": 6.5, "bond_A": 2.143, "bader_charge_e": 2.13}, "O": {"coordination": 3.4, "bond_A": 2.135, "bader_charge_e": -1.34}}, "mean_anion_shifts_from_fluorite_A": {"tetragonal_along_a": 0.345, "polar_along_c": 0.262, "antipolar_along_c": 0.253}, "rms_shift_from_the_pure_phase_A": 0.1}, "r²SCAN": {"a_b_c_A": [5.274, 5.066, 5.098]}, "PBEsol": {"a_b_c_A": [5.243, 5.045, 5.072]}, "LDA": {"a_b_c_A": [5.197, 5.01, 5.033]}, "gap_eV": {"r²SCAN+rVV10": 3.96, "r²SCAN": 3.99, "PBEsol": 3.52, "LDA": 3.53, "HSE06": 5.07}, "lowest_sites_found": [{"what": "anion vacancy", "bonded_sites": ["Ga", "Zr", "Zr"], "nearest_dopant_A": 2.1}]}, "monoclinic (P2₁/c)": {"search": "PET-MAD relaxed 91 starts, of which 91 kept this phase, and r²SCAN+rVV10 refined 13.", "r²SCAN+rVV10": {"a_b_c_A": [5.282, 5.134, 5.213], "angles_deg": [90.0, 90.0, 99.4], "volume_per_cation_site_A3": 34.87, "by_element": {"Ga": {"coordination": 5.1, "bond_A": 1.984, "bader_charge_e": 1.99}, "Zr": {"coordination": 6.7, "bond_A": 2.138, "bader_charge_e": 2.68}, "Sc": {"coordination": 6.5, "bond_A": 2.156, "bader_charge_e": 2.12}, "O": {"coordination": 3.4, "bond_A": 2.135, "bader_charge_e": -1.34}}}, "r²SCAN": {"a_b_c_A": [5.314, 5.155, 5.211], "angles_deg": [90.0, 90.0, 99.6]}, "PBEsol": {"a_b_c_A": [5.286, 5.131, 5.195], "angles_deg": [90.0, 90.0, 99.8]}, "LDA": {"a_b_c_A": [5.233, 5.089, 5.164], "angles_deg": [90.0, 90.0, 99.7]}, "gap_eV": {"r²SCAN+rVV10": 4.05, "r²SCAN": 4.06, "PBEsol": 3.55, "LDA": 3.57, "HSE06": 5.16}, "last_filled_and_first_empty_levels'_shifts_from_the_polar_phase_eV": {"HSE06": [-0.01, 0.09]}, "lowest_sites_found": [{"what": "anion vacancy", "bonded_sites": ["Ga", "Zr", "Zr"], "nearest_dopant_A": 2.0}]}, "antipolar orthorhombic (Pbca)": {"search": "PET-MAD relaxed 91 starts, of which 91 kept this phase, and r²SCAN+rVV10 refined 13.", "r²SCAN+rVV10": {"a_b_c_A": [5.246, 5.028, 5.085], "volume_per_cation_site_A3": 33.53, "by_element": {"Ga": {"coordination": 5.0, "bond_A": 1.97, "bader_charge_e": 2.0}, "Zr": {"coordination": 6.7, "bond_A": 2.145, "bader_charge_e": 2.69}, "Sc": {"coordination": 6.8, "bond_A": 2.178, "bader_charge_e": 2.14}, "O": {"coordination": 3.4, "bond_A": 2.138, "bader_charge_e": -1.34}}}, "r²SCAN": {"a_b_c_A": [5.255, 5.042, 5.099]}, "PBEsol": {"a_b_c_A": [5.234, 5.018, 5.073]}, "LDA": {"a_b_c_A": [5.196, 4.982, 5.032]}, "gap_eV": {"r²SCAN+rVV10": 4.12, "r²SCAN": 4.16, "PBEsol": 3.66, "LDA": 3.64, "HSE06": 5.24}, "last_filled_and_first_empty_levels'_shifts_from_the_polar_phase_eV": {"HSE06": [-0.12, 0.05]}, "lowest_sites_found": [{"what": "anion vacancy", "bonded_sites": ["Ga", "Zr", "Zr"], "nearest_dopant_A": 2.1}]}, "tetragonal (P4₂/nmc)": {"search": "PET-MAD relaxed 91 starts, of which 91 kept this phase, and r²SCAN+rVV10 refined 18.", "r²SCAN+rVV10": {"a_b_c_A": [5.176, 5.076, 5.076], "volume_per_cation_site_A3": 33.34, "by_element": {"Ga": {"coordination": 4.0, "bond_A": 1.89, "bader_charge_e": 1.99}, "Zr": {"coordination": 6.7, "bond_A": 2.154, "bader_charge_e": 2.69}, "Sc": {"coordination": 6.2, "bond_A": 2.143, "bader_charge_e": 2.12}, "O": {"coordination": 3.3, "bond_A": 2.145, "bader_charge_e": -1.35}}, "rms_shift_from_the_pure_phase_A": 0.12, "share_of_Hf_and_Zr_with_eight_bonds_of_those_that_vacancies_allow": 1}, "r²SCAN": {"a_b_c_A": [5.202, 5.087, 5.086]}, "PBEsol": {"a_b_c_A": [5.154, 5.064, 5.064]}, "LDA": {"a_b_c_A": [5.082, 5.028, 5.029]}, "gap_eV": {"r²SCAN+rVV10": 4.5, "r²SCAN": 4.5, "PBEsol": 3.98, "LDA": 3.96, "HSE06": 5.64}, "last_filled_and_first_empty_levels'_shifts_from_the_polar_phase_eV": {"HSE06": [-0.14, 0.43]}, "lowest_sites_found": [{"what": "anion vacancy", "bonded_sites": ["Sc", "Zr", "Zr", "Zr"], "nearest_dopant_A": 2.1}]}, "non-polar orthorhombic (Pbcn)": {"search": "PET-MAD relaxed 155 starts, of which 73 kept this phase, and r²SCAN+rVV10 refined 11.", "not_found": "In r²SCAN+rVV10 it relaxed to a structure nearer to the polar phase. It ended 0.11 Å rms from the pure polar phase, with 0 atoms over 0.7 Å from its sites, and 8% of the way to another variant of it. That end lies at +3.8 meV per formula unit from the polar phase."}}, "r²SCAN+rVV10_structure_of_the_polar_phase": {"cell_A": [[10.514, 0.0, 0.0], [0.0, 10.11, 0.0], [0.0, 0.0, 10.168]], "fractional_positions": {"Ga": "0.9976 0.0050 0.0085", "Zr": "0.0141 0.0080 0.5004; 0.9870 0.2409 0.2469; 0.9837 0.2373 0.7575; 0.0180 0.5083 0.0023; 0.0147 0.5076 0.5006; 0.9911 0.7432 0.2462; 0.9844 0.7452 0.7497; 0.2337 0.0092 0.2472; 0.2395 0.0145 0.7409; 0.2629 0.2436 0.0085; 0.2660 0.2439 0.4974; 0.2330 0.5084 0.7478; 0.2718 0.7245 0.0137; 0.2639 0.7389 0.4949; 0.5114 0.0087 0.9980; 0.5160 0.0095 0.4972; 0.4845 0.2435 0.2486; 0.4837 0.2455 0.7504; 0.5197 0.5073 0.9982; 0.5150 0.5099 0.4984; 0.4880 0.7414 0.2523; 0.4808 0.7430 0.7478; 0.7355 0.0090 0.2473; 0.7328 0.0094 0.7488; 0.7629 0.2424 0.9996; 0.7674 0.2425 0.4990; 0.7382 0.5079 0.2498; 0.7358 0.5110 0.7473; 0.7682 0.7450 0.9997; 0.7666 0.7419 0.4970", "Sc": "0.2322 0.5033 0.2579", "O": "0.1364 0.1492 0.1336; 0.1151 0.1420 0.3793; 0.1360 0.1486 0.6308; 0.1070 0.0975 0.8862; 0.0668 0.4071 0.1767; 0.1818 0.4093 0.4353; 0.0644 0.4097 0.6845; 0.1811 0.4047 0.9236; 0.1360 0.6377 0.1295; 0.1146 0.6439 0.3775; 0.1335 0.6437 0.6266; 0.1216 0.6547 0.8800; 0.0796 0.9017 0.1459; 0.1789 0.9055 0.4190; 0.0727 0.9081 0.6774; 0.3840 0.1043 0.1249; 0.3660 0.1061 0.3740; 0.3840 0.1076 0.6244; 0.3571 0.1128 0.8746; 0.3205 0.3410 0.1798; 0.4350 0.3396 0.4305; 0.3180 0.3434 0.6776; 0.4347 0.3407 0.9316; 0.3900 0.6083 0.1236; 0.3682 0.6058 0.3748; 0.3834 0.6082 0.6253; 0.3687 0.6033 0.8765; 0.3212 0.8406 0.1785; 0.4326 0.8416 0.4281; 0.3145 0.8433 0.6729; 0.4003 0.8559 0.9189; 0.6331 0.1429 0.1240; 0.6171 0.1444 0.3742; 0.6344 0.1452 0.6250; 0.6079 0.1425 0.8756; 0.5704 0.4099 0.1787; 0.6842 0.4110 0.4309; 0.5673 0.4124 0.6807; 0.6864 0.4119 0.9267; 0.6396 0.6436 0.1250; 0.6184 0.6435 0.3749; 0.6333 0.6467 0.6240; 0.6146 0.6482 0.8749; 0.5686 0.9070 0.1735; 0.6815 0.9085 0.4255; 0.5640 0.9102 0.6778; 0.6742 0.9059 0.9258; 0.8865 0.1021 0.1190; 0.8658 0.1058 0.3733; 0.8861 0.1070 0.6249; 0.8521 0.1155 0.8705; 0.8169 0.3374 0.1801; 0.9332 0.3410 0.4276; 0.8195 0.3416 0.6800; 0.9364 0.3383 0.9335; 0.8880 0.6078 0.1253; 0.8679 0.6078 0.3742; 0.8833 0.6086 0.6249; 0.8682 0.6102 0.8756; 0.8218 0.8423 0.1775; 0.9333 0.8441 0.4232; 0.8187 0.8442 0.6743; 0.9343 0.8525 0.9242"}}, "run_times": ["one phase's search with PET-MAD, and its r²SCAN+rVV10 relaxations in our DFT code, 20 runs (95 atoms): 428 to 2,158 s each on 8 vCPUs (AMD EPYC, Intel Xeon).", "tighter r²SCAN+rVV10 relaxations of the phases in our DFT code, 12 runs (95 atoms): 61 to 158 s each on 8 vCPUs (AMD EPYC, Intel Xeon).", "r²SCAN+rVV10 single points in our DFT code, with a search for lower electronic states and Bader charges (95 atoms): 1,425 s on 8 vCPUs (Intel Xeon).", "the phases, bands and saddle relaxed again in r²SCAN, in our DFT code, with steps from PET-MAD (95 atoms): 3,563 s on 8 vCPUs (Intel Xeon).", "tighter r²SCAN relaxations of the phases in our DFT code (95 atoms): 228 s on 8 vCPUs (Intel Xeon).", "r²SCAN single points in our DFT code, with a search for lower electronic states (95 atoms): 594 s on 8 vCPUs (Intel Xeon).", "the phases, bands and saddle relaxed again in PBEsol, in our DFT code, with steps from PET-MAD (95 atoms): 1,034 s on 8 vCPUs (Intel Xeon).", "tighter PBEsol relaxations of the phases in our DFT code (95 atoms): 145 s on 8 vCPUs (Intel Xeon).", "PBEsol single points in our DFT code, with a search for lower electronic states (95 atoms): 312 s on 8 vCPUs (Intel Xeon).", "the phases, bands and saddle relaxed again in LDA, in our DFT code, with steps from PET-MAD (95 atoms): 2,064 s on 8 vCPUs (Intel Xeon).", "tighter LDA relaxations of the phases in our DFT code (95 atoms): 242 s on 8 vCPUs (Intel Xeon).", "LDA single points in our DFT code, with a search for lower electronic states (95 atoms): 183 s on 8 vCPUs (Intel Xeon).", "HSE06 single points in our DFT code, with a search for lower electronic states (95 atoms): 2,268 s on 16 vCPUs (AMD EPYC).", "r²SCAN+rVV10 single points in our DFT code, with a search for lower electronic states, 2 runs (95 atoms): 180 to 430 s each on 8 vCPUs (Intel Xeon)."]}